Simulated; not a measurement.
{"formula": "Cs4CaU3O12", "space_group": "Im-3m", "property": "refractive index and optical absorption", "method": {"name": "r²SCAN by independent particles, moved to HSE06's gap, without excitons, local fields, phonons or spin–orbit coupling", "program": "dft", "known_error": "In our tests on 54 crystals with direct gaps over 1.2 eV, it missed the refractive index measured below the gap by 3% on average, while Abbe numbers were about a quarter too high, and absorption near the edge was often only half the measured."}, "notes": ["With an empty 5f shell, the real absorption can begin far under HSE06's gap. UO₃'s begins about 1 eV under it (Wei et al., Chem. Sci. 16, 6744, 2025), and uranyl salts absorb from 2.5 eV (Skrodzki et al., Sci. Rep. 8, 11629, 2018), though our HSE06 gives UO₂F₂ a gap of 5.0 eV. If p, d or f levels of uranium form a band edge, spin–orbit coupling mixes them, which can brighten a weak or forbidden transition, though not one that parity forbids. r²SCAN misplaces the f levels of uranium, so the transitions from or to them are unreliable.", "The onsets share the error of HSE06's gap. In our three tests on gaps that end in an empty f level, HSE06 without spin–orbit coupling lay 0 to 1.1 eV above the measured optical gap.", "The remaining notes are on the crystal's structure and ground state.", "Where empty 5f levels set the gap, that in r²SCAN can be far narrower than a hybrid functional's, and we haven't tested it against measurement.", "With spin–orbit coupling a gap in r²SCAN is usually too narrow, so it needn't be nearer the real one than the gap without."], "caution": "Some of these results are doubtful; see the notes after them.", "values": {"refractive_index_at_long_wavelengths": 2.05, "electronic_permittivity": 4.19, "refractive_index_at_589_nm": 2.11, "abbe_number": 21, "onset_of_direct_absorption_at_1_per_μm_eV": 3.78, "onset_above_band_gap_eV": 0.11, "onset_of_direct_absorption_at_10_per_μm_eV": 4.07, "direct_absorption_at_589_nm_per_μm": 0, "efficiency_of_an_ideal_solar_cell_0.5_μm_thick_by_direct_absorption_percent": 0.3}, "structure": {"cell": {"a": 8.823}, "sites": [["Cs", "8c", 0.25, 0.25, 0.25], ["Ca", "2a", 0, 0, 0], ["U", "6b", 0, 0.5, 0.5], ["O", "12d", 0.25, 0, 0.5], ["O", "12e", 0.2793, 0, 0]], "relaxed_in": "r²SCAN", "starting_structure": "a calculated one from the Alexandria database"}, "ground_state": {"method": "r²SCAN", "program": "dft", "energy_above_hull_meV_per_atom": 37, "magnetic_order": "none"}, "notes_on_the_results": {"notes": ["Every transition is moved up by 1.46 eV, which makes the least direct gap 3.66 eV, as in HSE06. That is also its band gap. The calculated cell is nearly 4 copies of a smaller one, whose bands it folds together, so the least direct gap here may be an indirect gap of that smaller cell.", "The transition across r²SCAN's least direct gap, at Γ in this cell's folded zone, is forbidden or nearly so: its Kane energy 2|p|²/m is under 0.01 eV. The first transition at that point whose mean Kane energy is 1 eV or more lies 0.52 eV higher.", "Up to 11 eV, the mean ε₂, smoothed by 0.1 eV, has 5 peaks, of which the lowest in energy and the most prominent are 3.3 at 4.5 eV, 3.8 at 6.8 eV, 3.5 at 7.5 eV and 4.5 at 9.7 eV.", "Spin–orbit coupling, which is left out, narrows the band gap by 0.74 eV, and may move the onsets by as much. A solar cell's efficiency could be far from this one."]}, "run_times": {"this_property": ["HSE06 single point with band energies (20 atoms, 3×3×3 k-mesh, bands at 3 k-points): 70 s on 16 vCPUs (Intel Xeon).", "r²SCAN single point with independent-particle optics (20 atoms, 4×4×4 k-mesh, 190 bands, k·p interpolation between the k-points): 61 s on 4 vCPUs (Intel Xeon).", "r²SCAN single point with independent-particle optics (20 atoms, 4×4×4 k-mesh, 1 k-point for the optics, 72 empty bands): 22 s on 4 vCPUs (Intel Xeon).", "Together these used 24 vCPU-minutes."]}}